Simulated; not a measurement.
{"series": "AlH3(N(CH3)3)* → AlH2(N(CH3)3)* + H* on Al₃Sc(111)", "what_changes": "the layer that covers the face", "about": "These values are gathered from the members' own records, and the series may have further members that aren't given here. A pair of members is compared in the methods that have both. The methods disagree on it if two put it in opposite orders, each by more than any stated margin, and it's otherwise too close to tell if one is within that margin. Signs are counted likewise. A percentage is null where the mean size is within the margin. Agreement between methods doesn't show that they're right.", "quantities": [{"quantity": "the top above the free molecule, in eV", "methods_and_checks": ["Plane-wave PAW DFT. rev-vdW-DF2 made the structures and vibrations, from starts that learned potentials proposed, and r²SCAN+rVV10, optB88-vdW and RPBE are single points on those structures. optB88-vdW is close kin to rev-vdW-DF2, so their agreement shows little. RPBE has no dispersion, so it binds large fragments too weakly, to the slab and to each other. A star marks what is adsorbed. Energies are electronic, with no zero-point energy unless they say so. PET-MAD ran with D3 dispersion. A covered cell keeps its whole layer, and no barrier to getting through that is counted. Against 15 barriers of small molecules on Ru, Rh, Ir and NiAl, derived from measurements (three are those of functionals that match molecular beams, one of them RPBE), the mean absolute error was 0.41 eV (46% of the mean size) in rev-vdW-DF2, 0.50 (55%) in r²SCAN+rVV10, 0.35 (39%) in optB88-vdW and 0.16 (18%) in RPBE. On average rev-vdW-DF2 put the 7 from the gas 0.56 eV (77%) too low, the 5 splittings on the surface 0.29 eV (31%) too low and the 3 recombinations 0.28 eV (22%) too high. In rev-vdW-DF2, 29 differences between them of over 0.2 eV (0.87 on average) were 58% off, and 86% had the right sign. So rev-vdW-DF2 missed our pass mark (0.2 eV and 25%, with differences under 50% off and 85% right in sign). RPBE met it. Trends between faces are barely tested. No measured case had a halogen, a precursor or a large ligand, or was on Mo or a silicide. That check is of clean faces. Among spectators only two values were checked, water's binding among O on Ru and CO's barrier to burning among O on Rh (with 0.44 of a layer, against the measured 0.5), and the mean absolute error was 0.18 eV (20% of the mean size) in rev-vdW-DF2, 0.33 (37%) in r²SCAN+rVV10, 0.18 (21%) in optB88-vdW and 0.27 (30%) in RPBE. These are too few for a pass."], "members": [{"member": "(MeCp)*, 5 in the cell, or 2.5 a nm² (MeCp is methylcyclopentadienyl, C6H7)", "note": "Its own record lists doubts.", "rev-vdW-DF2": -0.58, "r²SCAN+rVV10": -0.7, "optB88-vdW": -0.64, "RPBE": 0.98}, {"member": "Me-amd*, 5 in the cell, or 2.5 a nm² (Me-amd is N,N'-dimethylacetamidinate, C4H9N2)", "note": "Its own record lists doubts. ", "rev-vdW-DF2": -0.99, "r²SCAN+rVV10": -1.05, "optB88-vdW": -1.13, "RPBE": 0.31}, {"member": "acac*, 5 in the cell, or 2.5 a nm² (acac is acetylacetonate, C5H7O2)", "note": "In DFT a rough band between a minimum of the reactants and one of the products showed no saddle above both, so the top is the highest minimum on it. Its own record lists doubts.", "r²SCAN+rVV10": -1.26, "optB88-vdW": -1.35, "RPBE": 0.19}, {"member": "(Cp)*, 6 in the cell, or 3.0 a nm² (Cp is cyclopentadienyl, C5H5)", "note": "On the lowest proposed path DFT found no saddle, and its start relaxed straight to the products. Its own record lists doubts.", "rev-vdW-DF2": -1.18, "r²SCAN+rVV10": -1.26, "optB88-vdW": -1.31, "RPBE": -0.03}, {"member": "N(CH3)2*, 4 in the cell, or 3.4 a nm²", "note": "Its own record lists doubts. ", "rev-vdW-DF2": -0.43, "r²SCAN+rVV10": -0.51, "optB88-vdW": -0.46, "RPBE": 1.19}, {"member": "I*, 6 in the cell, or 5.2 a nm²", "note": "Its own record lists doubts.", "rev-vdW-DF2": -0.97, "r²SCAN+rVV10": -1.11, "optB88-vdW": -1.04, "RPBE": 0.28}, {"member": "Cl*, 8 in the cell, or 6.9 a nm²", "note": "Its own record lists doubts.", "rev-vdW-DF2": -0.98, "r²SCAN+rVV10": -1.13, "optB88-vdW": -1.0, "RPBE": 0.36}, {"member": "Sc*, 12 in the cell, or 10.3 a nm²", "note": "Its own record lists doubts.", "rev-vdW-DF2": -2.63, "r²SCAN+rVV10": -2.83, "optB88-vdW": -2.62, "RPBE": -1.78}, {"member": "Al*, 19 in the cell, or 16.4 a nm²", "note": "Its own record lists doubts.", "rev-vdW-DF2": -0.74, "r²SCAN+rVV10": -0.81, "optB88-vdW": -0.76, "RPBE": 0.08}]}]}